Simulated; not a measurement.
{"series": "added H, on 4H-SiC(0001), with one H on each top Si atom", "what_changes": "the coverage", "about": "These values are gathered from the members' own records, and the series may have further members that aren't given here. A pair of members is compared in the methods that have both. The methods disagree on it if two put it in opposite orders, each by more than any stated margin, and it's otherwise too close to tell if one is within that margin. Signs are counted likewise. A percentage is null where the mean size is within the margin. Agreement between methods doesn't show that they're right.", "quantities": [{"quantity": "the mean energy of 1/2 H₂(g) → H(surface), in eV", "methods_and_checks": ["r²SCAN+rVV10, on the lowest structures that a search on learned potentials and DFT's relaxations found. A mean or a change counts from the starting surface. RPBE, rev-vdW-DF2 and HSE06 are single points on the r²SCAN+rVV10 structures and lattice, and of those only rev-vdW-DF2 has dispersion. The cell keeps the untreated lattice, so a modified layer can be strained. Energies have no zero-point, thermal or spin–orbit terms, and none is a barrier. Against measurements, r²SCAN+rVV10 overbound atoms on metals by a mean 12% of their bonds (28% for halogens), where RPBE erred by 5%, and its shifts of levels were off by 38%. Both missed our marks. No binding energy was checked on a semiconductor."], "members": [{"member": "2.0 per nm², or 1/6 for each (1×1) cell of the unreconstructed face", "note": "Back bonds broken in the cell: 1. Added atoms that lie beneath a neighbour: 0. Atoms other than H, N, O, S and halogens that lie over 1.2 Å from the starting places that they best match: 1 C (up to 1.3 Å).", "r²SCAN+rVV10": 0.7, "RPBE": 0.71, "rev-vdW-DF2": 0.67, "HSE06": 0.71}, {"member": "4.1 per nm², or 1/3 for each (1×1) cell of the unreconstructed face", "note": "Back bonds broken in the cell: 5. Added atoms that lie beneath a neighbour: 0. Atoms other than H, N, O, S and halogens that lie over 1.2 Å from the starting places that they best match: 1 C (up to 3.9 Å; 1 lifted by over 1.5 Å, and at most 3.8) and 1 Si (up to 2.5 Å). New bonds among the surface's own atoms: 3 Si–Si.", "r²SCAN+rVV10": 0.47, "RPBE": 0.39, "rev-vdW-DF2": 0.45, "HSE06": 0.41}, {"member": "6.1 per nm², or 1/2 for each (1×1) cell of the unreconstructed face", "note": "Back bonds broken in the cell: 6. Added atoms that lie beneath a neighbour: 0. Atoms other than H, N, O, S and halogens that lie over 1.2 Å from the starting places that they best match: 1 C (up to 5.3 Å; 1 lifted by over 1.5 Å, and at most 2.5) and 1 Si (up to 2.4 Å). New bonds among the surface's own atoms: 1 C–Si and 2 Si–Si.", "r²SCAN+rVV10": 0.2, "RPBE": 0.26, "rev-vdW-DF2": 0.21, "HSE06": 0.19}, {"member": "8.1 per nm², or 2/3 for each (1×1) cell of the unreconstructed face", "note": "Back bonds broken in the cell: 8. Added atoms that lie beneath a neighbour: 0. Atoms other than H, N, O, S and halogens that lie over 1.2 Å from the starting places that they best match: 1 C (up to 5.3 Å; 1 lifted by over 1.5 Å, and at most 2.5) and 2 Si (up to 4.8 Å; 2 lifted by over 1.5 Å, and at most 3.6). New bonds among the surface's own atoms: 3 Si–Si and 1 C–Si.", "r²SCAN+rVV10": 0.16, "RPBE": 0.14, "rev-vdW-DF2": 0.16, "HSE06": 0.13}, {"member": "12.2 per nm², or 1 for each (1×1) cell of the unreconstructed face", "note": "Back bonds broken in the cell: 12. Added atoms that lie beneath a neighbour: 0. Atoms other than H, N, O, S and halogens that lie over 1.2 Å from the starting places that they best match: 2 C (up to 5.2 Å; 2 lifted by over 1.5 Å, and at most 3.1) and 3 Si (up to 5.0 Å; 3 lifted by over 1.5 Å, and at most 3.6). New bonds among the surface's own atoms: 5 Si–Si and 1 C–Si.", "r²SCAN+rVV10": 0.18, "RPBE": 0.16, "rev-vdW-DF2": 0.18, "HSE06": 0.16}], "agreement": {"margin": 0.03, "all methods": {"on_each_member's_sign": {"agree": 5, "disagree": 0}, "on_each_pair's_order": {"agree": 8, "disagree": 0, "too_close_to_tell": 2}}, "RPBE against r²SCAN+rVV10": {"on_each_member's_sign": {"agree": 5, "disagree": 0}, "on_each_pair's_order": {"agree": 8, "disagree": 0, "too_close_to_tell": 2}, "mean_difference": -0.01, "mean_absolute_difference_as_percent_of_the_mean_size": 11.1, "mean_absolute_difference_in_changes_between_members_as_percent_of_their_mean_size": 22.6}, "rev-vdW-DF2 against r²SCAN+rVV10": {"on_each_member's_sign": {"agree": 5, "disagree": 0}, "on_each_pair's_order": {"agree": 8, "disagree": 0, "too_close_to_tell": 2}, "mean_difference": -0.008, "mean_absolute_difference_as_percent_of_the_mean_size": 3.5, "mean_absolute_difference_in_changes_between_members_as_percent_of_their_mean_size": 7.3}, "HSE06 against r²SCAN+rVV10": {"on_each_member's_sign": {"agree": 5, "disagree": 0}, "on_each_pair's_order": {"agree": 8, "disagree": 0, "too_close_to_tell": 2}, "mean_difference": -0.022, "mean_absolute_difference_as_percent_of_the_mean_size": 7.6, "mean_absolute_difference_in_changes_between_members_as_percent_of_their_mean_size": 11.7}}}, {"quantity": "the rise of the vacuum level over the slab's inside, in eV", "methods_and_checks": ["r²SCAN+rVV10, on the lowest structures that a search on learned potentials and DFT's relaxations found. A mean or a change counts from the starting surface. RPBE, rev-vdW-DF2 and HSE06 are single points on the r²SCAN+rVV10 structures and lattice, and of those only rev-vdW-DF2 has dispersion. The cell keeps the untreated lattice, so a modified layer can be strained. Energies have no zero-point, thermal or spin–orbit terms, and none is a barrier. Against measurements, r²SCAN+rVV10 overbound atoms on metals by a mean 12% of their bonds (28% for halogens), where RPBE erred by 5%, and its shifts of levels were off by 38%. Both missed our marks. No binding energy was checked on a semiconductor. A rebuilt layer's shift of levels depends on the structure that its search ended in, which all the methods share. In 76 such layers a second search moved it by a mean 22% (0.24 eV) in r²SCAN+rVV10, and by up to 2 eV, with a change of sign. It moved 78 plain overlayers' shifts by a mean 4%, and seven of those by 0.05 to 0.5 eV."], "members": [{"member": "2.0 per nm², or 1/6 for each (1×1) cell of the unreconstructed face", "r²SCAN+rVV10": -0.07, "RPBE": -0.07, "rev-vdW-DF2": -0.07, "HSE06": -0.06}, {"member": "4.1 per nm², or 1/3 for each (1×1) cell of the unreconstructed face", "r²SCAN+rVV10": -0.48, "RPBE": -0.47, "rev-vdW-DF2": -0.47, "HSE06": -0.47}, {"member": "6.1 per nm², or 1/2 for each (1×1) cell of the unreconstructed face", "r²SCAN+rVV10": -0.25, "RPBE": -0.25, "rev-vdW-DF2": -0.25, "HSE06": -0.24}, {"member": "8.1 per nm², or 2/3 for each (1×1) cell of the unreconstructed face", "r²SCAN+rVV10": -0.43, "RPBE": -0.4, "rev-vdW-DF2": -0.42, "HSE06": -0.41}, {"member": "12.2 per nm², or 1 for each (1×1) cell of the unreconstructed face", "r²SCAN+rVV10": -0.57, "RPBE": -0.54, "rev-vdW-DF2": -0.56, "HSE06": -0.54}], "agreement": {"margin": 0.03, "all methods": {"on_each_member's_sign": {"agree": 5, "disagree": 0}, "on_each_pair's_order": {"agree": 10, "disagree": 0}}, "RPBE against r²SCAN+rVV10": {"on_each_member's_sign": {"agree": 5, "disagree": 0}, "on_each_pair's_order": {"agree": 10, "disagree": 0}, "mean_difference": 0.014, "mean_absolute_difference_as_percent_of_the_mean_size": 3.9, "mean_absolute_difference_in_changes_between_members_as_percent_of_their_mean_size": 7.3}, "rev-vdW-DF2 against r²SCAN+rVV10": {"on_each_member's_sign": {"agree": 5, "disagree": 0}, "on_each_pair's_order": {"agree": 10, "disagree": 0}, "mean_difference": 0.006, "mean_absolute_difference_as_percent_of_the_mean_size": 1.7, "mean_absolute_difference_in_changes_between_members_as_percent_of_their_mean_size": 2.4}, "HSE06 against r²SCAN+rVV10": {"on_each_member's_sign": {"agree": 5, "disagree": 0}, "on_each_pair's_order": {"agree": 10, "disagree": 0}, "mean_difference": 0.016, "mean_absolute_difference_as_percent_of_the_mean_size": 4.4, "mean_absolute_difference_in_changes_between_members_as_percent_of_their_mean_size": 4.1}}}, {"quantity": "the energy to take off SiH₄(g), in eV", "methods_and_checks": ["r²SCAN+rVV10. Each value is one local removal from the lowest structure that a search found, with ligands from within 5 Å. What stays behind was only relaxed, so a value is an upper bound, and can jump by several eV between members with the atom that was within reach and how well its hole heals. All the methods share those structures, so their agreement doesn't make such a jump a trend in etching. None has been checked against a measurement. RPBE, rev-vdW-DF2 and HSE06 are single points on the r²SCAN+rVV10 structures and lattice, and of those only rev-vdW-DF2 has dispersion. The cell keeps the untreated lattice, so a modified layer can be strained. Energies have no zero-point, thermal or spin–orbit terms, and none is a barrier."], "members": [{"member": "2.0 per nm², or 1/6 for each (1×1) cell of the unreconstructed face", "note": "Bonds cut: 3 C–Si, 2 Si–H and 1 C–H. It had 1 of its 4 ligands, and took 3 from other atoms.", "r²SCAN+rVV10": 5.67, "RPBE": 4.76, "rev-vdW-DF2": 5.62, "HSE06": 5.6}, {"member": "4.1 per nm², or 1/3 for each (1×1) cell of the unreconstructed face", "note": "Bonds cut: 3 C–H, 2 Si–Si and 1 C–Si. It had 1 of its 4 ligands, and took 3 from other atoms.", "r²SCAN+rVV10": 1.46, "RPBE": 1.27, "rev-vdW-DF2": 1.5, "HSE06": 1.38}, {"member": "6.1 per nm², or 1/2 for each (1×1) cell of the unreconstructed face", "note": "Bonds cut: 2 Si–Si, 1 Si–H and 1 C–H. It had 2 of its 4 ligands, and took 2 from other atoms.", "r²SCAN+rVV10": 2.81, "RPBE": 1.67, "rev-vdW-DF2": 2.53, "HSE06": 2.58}, {"member": "8.1 per nm², or 2/3 for each (1×1) cell of the unreconstructed face", "note": "Bonds cut: 1 Si–Si and 1 Si–H. It had 3 of its 4 ligands, and took 1 from other atoms. With the rest in its lowest known form it would be 0.54 eV in r²SCAN+rVV10.", "r²SCAN+rVV10": 2.58, "RPBE": 2.16, "rev-vdW-DF2": 2.35, "HSE06": 2.43}, {"member": "12.2 per nm², or 1 for each (1×1) cell of the unreconstructed face", "note": "Bonds cut: 1 Si–Si and 1 Si–H. It had 3 of its 4 ligands, and took 1 from other atoms.", "r²SCAN+rVV10": 0.55, "RPBE": 0.05, "rev-vdW-DF2": 0.49, "HSE06": 0.32}], "agreement": {"margin": 0.03, "all methods": {"on_each_member's_sign": {"agree": 5, "disagree": 0}, "on_each_pair's_order": {"agree": 9, "disagree": 1}}, "RPBE against r²SCAN+rVV10": {"on_each_member's_sign": {"agree": 5, "disagree": 0}, "on_each_pair's_order": {"agree": 9, "disagree": 1}, "mean_difference": -0.632, "mean_absolute_difference_as_percent_of_the_mean_size": 24.2, "mean_absolute_difference_in_changes_between_members_as_percent_of_their_mean_size": 20.6}, "rev-vdW-DF2 against r²SCAN+rVV10": {"on_each_member's_sign": {"agree": 5, "disagree": 0}, "on_each_pair's_order": {"agree": 10, "disagree": 0}, "mean_difference": -0.116, "mean_absolute_difference_as_percent_of_the_mean_size": 5.0, "mean_absolute_difference_in_changes_between_members_as_percent_of_their_mean_size": 7.1}, "HSE06 against r²SCAN+rVV10": {"on_each_member's_sign": {"agree": 5, "disagree": 0}, "on_each_pair's_order": {"agree": 10, "disagree": 0}, "mean_difference": -0.152, "mean_absolute_difference_as_percent_of_the_mean_size": 5.8, "mean_absolute_difference_in_changes_between_members_as_percent_of_their_mean_size": 4.1}}}, {"quantity": "the energy to take off CH₄(g), in eV", "methods_and_checks": ["r²SCAN+rVV10. Each value is one local removal from the lowest structure that a search found, with ligands from within 5 Å. What stays behind was only relaxed, so a value is an upper bound, and can jump by several eV between members with the atom that was within reach and how well its hole heals. All the methods share those structures, so their agreement doesn't make such a jump a trend in etching. None has been checked against a measurement. RPBE, rev-vdW-DF2 and HSE06 are single points on the r²SCAN+rVV10 structures and lattice, and of those only rev-vdW-DF2 has dispersion. The cell keeps the untreated lattice, so a modified layer can be strained. Energies have no zero-point, thermal or spin–orbit terms, and none is a barrier."], "members": [{"member": "2.0 per nm², or 1/6 for each (1×1) cell of the unreconstructed face", "note": "Bonds cut: 3 C–Si and 3 Si–H. It had 1 of its 4 ligands, and took 3 from other atoms.", "r²SCAN+rVV10": 3.34, "RPBE": 2.08, "rev-vdW-DF2": 2.94, "HSE06": 3.0}, {"member": "4.1 per nm², or 1/3 for each (1×1) cell of the unreconstructed face", "note": "Bonds cut: 1 Si–H and 1 C–Si. It had 3 of its 4 ligands, and took 1 from other atoms. With the rest in its lowest known form it would be 1.23 eV in r²SCAN+rVV10.", "r²SCAN+rVV10": 1.81, "RPBE": 1.38, "rev-vdW-DF2": 1.62, "HSE06": 1.67}, {"member": "6.1 per nm², or 1/2 for each (1×1) cell of the unreconstructed face", "note": "Bonds cut: 1 C–Si and 1 Si–H. It had 3 of its 4 ligands, and took 1 from other atoms.", "r²SCAN+rVV10": 3.0, "RPBE": 2.33, "rev-vdW-DF2": 2.98, "HSE06": 2.84}, {"member": "8.1 per nm², or 2/3 for each (1×1) cell of the unreconstructed face", "note": "Bonds cut: 1 C–Si and 1 Si–H. It had 3 of its 4 ligands, and took 1 from other atoms. With the rest in its lowest known form it would be 2.91 eV in r²SCAN+rVV10.", "r²SCAN+rVV10": 3.08, "RPBE": 2.46, "rev-vdW-DF2": 3.07, "HSE06": 2.92}, {"member": "12.2 per nm², or 1 for each (1×1) cell of the unreconstructed face", "note": "Bonds cut: 1 C–Si and 1 Si–H. It had 3 of its 4 ligands, and took 1 from other atoms. With the rest in its lowest known form it would be 0.41 eV in r²SCAN+rVV10.", "r²SCAN+rVV10": 1.82, "RPBE": 1.2, "rev-vdW-DF2": 1.61, "HSE06": 1.6}], "agreement": {"margin": 0.03, "all methods": {"on_each_member's_sign": {"agree": 5, "disagree": 0}, "on_each_pair's_order": {"agree": 7, "disagree": 2, "too_close_to_tell": 1}}, "RPBE against r²SCAN+rVV10": {"on_each_member's_sign": {"agree": 5, "disagree": 0}, "on_each_pair's_order": {"agree": 7, "disagree": 2, "too_close_to_tell": 1}, "mean_difference": -0.72, "mean_absolute_difference_as_percent_of_the_mean_size": 27.6, "mean_absolute_difference_in_changes_between_members_as_percent_of_their_mean_size": 39.6}, "rev-vdW-DF2 against r²SCAN+rVV10": {"on_each_member's_sign": {"agree": 5, "disagree": 0}, "on_each_pair's_order": {"agree": 7, "disagree": 2, "too_close_to_tell": 1}, "mean_difference": -0.166, "mean_absolute_difference_as_percent_of_the_mean_size": 6.4, "mean_absolute_difference_in_changes_between_members_as_percent_of_their_mean_size": 22.5}, "HSE06 against r²SCAN+rVV10": {"on_each_member's_sign": {"agree": 5, "disagree": 0}, "on_each_pair's_order": {"agree": 9, "disagree": 0, "too_close_to_tell": 1}, "mean_difference": -0.204, "mean_absolute_difference_as_percent_of_the_mean_size": 7.8, "mean_absolute_difference_in_changes_between_members_as_percent_of_their_mean_size": 10.6}}}, {"quantity": "the energy to take off SiH₃(g), in eV", "methods_and_checks": ["r²SCAN+rVV10. Each value is one local removal from the lowest structure that a search found, with ligands from within 5 Å. What stays behind was only relaxed, so a value is an upper bound, and can jump by several eV between members with the atom that was within reach and how well its hole heals. All the methods share those structures, so their agreement doesn't make such a jump a trend in etching. None has been checked against a measurement. RPBE, rev-vdW-DF2 and HSE06 are single points on the r²SCAN+rVV10 structures and lattice, and of those only rev-vdW-DF2 has dispersion. The cell keeps the untreated lattice, so a modified layer can be strained. Energies have no zero-point, thermal or spin–orbit terms, and none is a barrier."], "members": [{"member": "8.1 per nm², or 2/3 for each (1×1) cell of the unreconstructed face", "note": "Bonds cut: 1 Si–Si. It had 3 of its 3 ligands already.", "r²SCAN+rVV10": 3.15, "RPBE": 2.84, "rev-vdW-DF2": 3.21, "HSE06": 3.11}, {"member": "12.2 per nm², or 1 for each (1×1) cell of the unreconstructed face", "note": "Bonds cut: 1 Si–Si. It had 3 of its 3 ligands already.", "r²SCAN+rVV10": 3.14, "RPBE": 2.76, "rev-vdW-DF2": 3.19, "HSE06": 3.07}], "agreement": {"margin": 0.03, "all methods": {"on_each_member's_sign": {"agree": 2, "disagree": 0}, "on_each_pair's_order": {"agree": 0, "disagree": 0, "too_close_to_tell": 1}}, "RPBE against r²SCAN+rVV10": {"on_each_member's_sign": {"agree": 2, "disagree": 0}, "on_each_pair's_order": {"agree": 0, "disagree": 0, "too_close_to_tell": 1}, "mean_difference": -0.345, "mean_absolute_difference_as_percent_of_the_mean_size": 11.0, "mean_absolute_difference_in_changes_between_members_as_percent_of_their_mean_size": null}, "rev-vdW-DF2 against r²SCAN+rVV10": {"on_each_member's_sign": {"agree": 2, "disagree": 0}, "on_each_pair's_order": {"agree": 0, "disagree": 0, "too_close_to_tell": 1}, "mean_difference": 0.055, "mean_absolute_difference_as_percent_of_the_mean_size": 1.7, "mean_absolute_difference_in_changes_between_members_as_percent_of_their_mean_size": null}, "HSE06 against r²SCAN+rVV10": {"on_each_member's_sign": {"agree": 2, "disagree": 0}, "on_each_pair's_order": {"agree": 0, "disagree": 0, "too_close_to_tell": 1}, "mean_difference": -0.055, "mean_absolute_difference_as_percent_of_the_mean_size": 1.7, "mean_absolute_difference_in_changes_between_members_as_percent_of_their_mean_size": null}}}]}